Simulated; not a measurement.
{"property": "migration barrier of a dopant or an impurity", "host": "Y3Al5O12", "host_structure": "garnet", "guest": "Be", "defect": "interstitial Be", "charge": 2, "unpaired_electrons": 0, "choice_of_charge": "Only this charge was tried. It needn't be the stable one at a given Fermi level.", "definition": "The highest point of the lowest path that was found on which the guest can travel without end in at least one direction, counted from the defect's lowest form (a form is a relaxed local minimum), at a fixed charge and spin. As for diffusion in equilibrium, the path needn't pass through that form, though a guest that starts there has to get out of it first. The guest may take a host atom's site while that atom stays beside it (within 3.3 Å for the lowest form, unless the path has a lower one, and about 4.7 Å on the way, or 0.3 Å more in the larger cell). It leaves out the energy to form the defect, and any trapping at others.", "method": "Plane-wave PAW DFT in our DFT code, on the host's r²SCAN lattice, with the supercell fixed and all atoms free. Forms were relaxed from many starts and joined by climbing-image elastic bands, in r²SCAN at 420 eV, in 80 sites with one mean-value k-point. The search then went on from its low forms and hops in 320 sites with the Γ point. In all it took 99 relaxations and 56 bands in r²SCAN. r²SCAN's barrier is from single points on the deciding structures, at 520 eV with one mean-value k-point. HSE06's adds to each of those the change from r²SCAN to HSE06 in the 80-site cell, where both relaxed the forms and the bands. HSE06 had no search of its own. The barrier has no spin polarisation. Single points at 420 eV, with the searches' k-points, then tested the lowest form and the highest saddle against r²SCAN's triplet and, if that lay under 2.5 eV above, against a start with opposite spins. Warnings about magnetism can come from those. A charged cell has a uniform background, and no correction, which would nearly cancel in a barrier. There is no zero-point, thermal, spin–orbit or added dispersion term.", "known_errors": "Against measured barriers of interstitials, r²SCAN missed 13 in covalent semiconductors, mostly silicon, by 0.11 eV on average (at worst 0.75 too low); 5 of H, Li and He in TiO₂, SnO₂ and In₂O₃ by 0.42 eV on average (at worst 1.15 too low); and 10 loosely measured ones, most in nitrides, by 0.43 eV on average (at worst 1.15 too low). HSE06 did about as well. None was of a halogen or in HfO₂, ZrO₂ or Al₂O₃, and a measured barrier can include trapping or be along a harder direction. The search can miss a lower form or path. A second one, with other random starts and twice the effort, moved 3 of 97 barriers by over 0.1 eV. VASP, on the same structures, came within 0.02 eV of 18 r²SCAN barriers of closed-shell defects in hosts with a gap, on average, and 0.11 at worst.", "migration_barrier_eV": {"r2SCAN": 1.0, "HSE06": 1.0}, "r2SCAN_barrier_is_for_travel": "in all three dimensions", "directions": {"about": "These are r²SCAN's as relaxed, and those by extent count from form A. Directions and planes are in the conventional cell, and stand for their equivalents, which together may span more dimensions than one path does. All but the lowest had a lighter search, and so are upper bounds.", "r2SCAN_barriers_by_extent_of_travel_eV": {"in all three dimensions": 1.0}}, "path": {"about": "Structures and energies here are r²SCAN's as relaxed, before the final single points, and energies count from form A. A letter stands for all of a form's copies by symmetry, and a hop may be taken either way. Up to five of the lowest forms are listed, with those on the path. Other atoms than those named may lie well off their sites.", "forms": {"A": {"r2SCAN_energy_eV": 0.0, "is": "Be between the sites. Nearest to the guest are 4 O at 1.58 to 1.70 Å."}, "B": {"r2SCAN_energy_eV": 0.48, "is": "Be between the sites. Nearest to the guest are 3 O at 1.50 to 1.59 Å."}, "C": {"r2SCAN_energy_eV": 0.81, "is": "Be between the sites. Nearest to the guest are 4 O at 1.54 to 1.77 Å."}, "D": {"r2SCAN_energy_eV": 0.9, "is": "Be between the sites. Nearest to the guest are 4 O at 1.54 to 1.82 Å."}, "E": {"r2SCAN_energy_eV": 1.33, "is": "Be between the sites, with a displaced Al atom 2.7 Å from it. Nearest to the guest are 3 O at 1.54 to 1.56 Å."}}, "hops": [{"hop": 1, "between": ["D", "A"], "largest_moves": "Be by 1.4 Å", "r2SCAN_energies_along_it_eV": [0.9, 1.0, 0.74, 0.19, 0.0], "is_the_highest": true}, {"hop": 2, "between": ["D", "A"], "largest_moves": "Be by 1.1 Å", "r2SCAN_energies_along_it_eV": [0.9, 0.7, 0.33, 0.15, 0.0]}, {"hop": 3, "between": ["A", "A"], "largest_moves": "Be by 1.9 Å", "r2SCAN_energies_along_it_eV": [0.0, 0.18, 0.43, 0.72, 0.6, 0.28, 0.16, 0.0]}], "a_sequence_of_hops_that_repeats": [1, 2, 1, 2, 3], "at_the_highest_saddle": "Nearest to the guest are 3 O at 1.53 to 1.62 Å."}, "r2SCAN_as_relaxed_by_sites_in_the_supercell_eV": {"80": 1.01, "320": 1.0, "80, for the larger cell's form and saddle": 1.01}, "structures": {"about": "The cells are the host's r²SCAN ones. The atoms are those within 4.5 Å of the guest, in Å from it, as r²SCAN relaxed them. The saddle needn't lie beside the lowest form.", "space_group": "Ia-3d (230)", "conventional_cell_ang": [[12.009, 0.0, 0.0], [0.0, 12.009, 0.0], [0.0, 0.0, 12.009]], "supercell_ang": [[12.009, 12.009, 0.0], [12.009, -12.009, 0.0], [-12.009, 0.0, -12.009]], "lowest_form": ["Be 0.00 0.00 0.00", "O -0.85 0.72 1.12", "O 1.07 -1.10 0.46", "O -0.96 -0.70 -1.09", "O 0.40 1.43 -0.82", "Al -1.61 1.35 -0.66", "Al 0.10 -2.11 -0.71", "Y 1.94 1.41 0.96", "Al -1.44 -0.36 2.43", "Al 1.65 1.10 -2.10", "O 2.90 0.58 -0.97", "O -3.22 0.60 -0.27", "O -0.18 -1.45 2.97", "O -1.07 -3.14 0.01", "O 1.00 -0.08 -3.23", "O 1.30 -2.53 -1.86", "Al 1.60 -1.81 2.42", "O -1.98 1.53 -2.42", "O -1.74 3.03 -0.03", "O -2.62 -1.48 1.77", "O 2.21 0.00 2.70", "Y -2.93 -1.88 -0.61", "Y 3.15 -1.82 -0.64", "O 1.00 2.41 2.75", "Y -1.39 2.70 2.42", "Y -1.40 -0.34 -3.68", "O 2.00 3.62 0.58", "O -1.99 0.83 3.59", "O 1.02 -3.57 1.97", "O 3.36 -2.15 1.75", "Y -1.41 -3.36 2.40", "Y 0.12 4.33 -0.58", "Al 1.60 1.18 3.89", "Al 1.63 -1.86 -3.65"], "highest_saddle": ["Be 0.00 0.00 0.00", "O 0.73 -1.31 0.29", "O -1.56 0.08 -0.01", "O 0.89 0.75 -1.12", "O 0.01 0.71 2.03", "Al 2.12 -0.26 -0.30", "Al -1.32 1.47 1.15", "Al -1.40 -1.92 -0.46", "O -0.91 -1.20 -2.13", "O -0.71 2.59 -0.03", "Y -1.35 1.40 -1.94", "O 2.55 0.94 0.86", "O -1.58 -2.32 1.35", "Y 0.28 -1.80 2.66", "Y 1.75 2.80 -0.35", "Al 1.81 1.29 2.61", "O 3.08 -1.44 -1.06", "O -0.64 -3.55 -0.76", "Y 1.81 -3.28 -0.40", "Al 0.25 -1.74 -3.36", "O 2.11 -0.52 3.18", "O -3.11 -2.08 -0.98", "O -2.50 1.92 2.29", "O 1.39 3.07 1.99", "Al -2.73 -1.71 2.58", "O -0.02 1.83 -3.72", "O 2.15 -2.97 2.00", "Al 1.79 1.30 -3.55", "O 1.38 -0.49 -3.92", "O -1.59 -1.11 3.79", "O -3.63 1.62 -1.58", "O 1.39 -2.95 -2.77", "O -3.86 -0.50 1.95", "Y -4.40 -0.23 -0.42", "Y -1.23 1.27 4.12"]}, "warnings_in_any_run_including_those_set_aside": {"cutoff_below_recommended": "The cutoff of 420 eV is below the recommended 500 eV.", "neb_end_point": "The last end point is at least 0.523 eV higher than another geometry on the same side of the energy maximum, so the barrier from this end point is underestimated.", "lost_moment": "An atom or the cell lost its initial magnetic moment.", "barrier_in_doubt": "The path is highest at an end point, so it has no barrier, to the accuracy of force_tolerance."}, "run_times": ["a first look at one charge, with several r²SCAN relaxations side by side, in our DFT code (81 atoms): 105 s on 16 vCPUs (AMD EPYC).", "a stretch of the search, which is many r²SCAN relaxations and elastic bands, in our DFT code, 2 runs (81 to 321 atoms): 3,257 to 3,577 s each on 16 vCPUs (AMD EPYC).", "r²SCAN single point, in our DFT code, 2 runs (81 atoms): 15 to 16 s each on 16 vCPUs (AMD EPYC).", "r²SCAN single point, at the higher cutoff and on the finer mesh, in our DFT code, 3 runs (321 atoms): 83 to 93 s each on 16 vCPUs (AMD EPYC).", "relaxations in r²SCAN and then in HSE06, in our DFT code (81 atoms): 54 s on 16 vCPUs (AMD EPYC).", "elastic bands in r²SCAN and then in HSE06, with their ends' relaxations, in our DFT code, 2 runs (81 atoms): 173 to 211 s each on 16 vCPUs (AMD EPYC).", "HSE06 single point, in our DFT code (81 atoms): 36 s on 16 vCPUs (AMD EPYC).", "r²SCAN single points that test a closed shell against spin-polarised states, in our DFT code, 3 runs (81 to 321 atoms): 39 to 178 s each on 16 vCPUs (AMD EPYC)."]}